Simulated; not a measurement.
{"formula": "MgTiNi2Bi2", "space_group": "I-42d", "property": "dielectric response", "method": {"name": "r²SCAN perturbation theory, at 0 K", "program": "dft", "known_error": "In our tests of r²SCAN on salts of Pb or Bi, without spin–orbit coupling, the static permittivity was typically 17% from the measured one and up to 68% (12 crystals), and the electronic permittivity was typically 26% too low where it was over 10 (6 crystals)."}, "notes": ["The indices and the reflectance, at normal incidence, hold well below the gap and above the vibrations, and the polarisability is by Clausius and Mossotti's relation. A single permittivity is a mean over directions, and the single index and the reflectance follow from the mean electronic permittivity. The principal indices are listed lowest first, and the birefringence is their spread.", "Tensors have x along a and y in the plane of a and b, and a Born tensor is that of the atom at its site's listed position, with a row for each direction of the field.", "The listed frequencies are harmonic, at Γ and transverse, with each degenerate set given once. Stability away from Γ wasn't calculated.", "The static permittivity is for a cell that keeps its shape, so it leaves out any part from a piezoelectric strain.", "The remaining notes are on the crystal's structure and ground state.", "Without spin–orbit coupling, the gap in r²SCAN of a compound of Pb, Bi or Po can be far wider than the real one, as it is in PbTe and Bi₂Te₃."], "caution": "Some of these results are doubtful; see the notes after them.", "structure": {"cell": {"a": 6.1, "c": 12.234}, "sites": [["Mg", "4a", 0, 0, 0], ["Ti", "4b", 0, 0, 0.5], ["Ni", "8d", 0.272, 0.25, 0.125], ["Bi", "8c", 0, 0, 0.2455]], "relaxed_in": "r²SCAN", "starting_structure": "a calculated one from the Open Quantum Materials Database"}, "values": {"static_permittivity": 32.7, "electronic_permittivity": 26.3, "ionic_permittivity": 6.35, "refractive_index": 5.13, "principal_refractive_indices": [5.117, 5.138, 5.138], "birefringence": 0.02, "reflectance_below_the_gap": 0.454, "electronic_polarisability_Å3_per_formula_unit": 24.3, "static_permittivity_tensor": [[32.5, 0, 0], [0, 32.5, 0], [0, 0, 33.1]], "electronic_permittivity_tensor": [[26.4, 0, 0], [0, 26.4, 0], [0, 0, 26.2]], "born_charges_e": [{"site": "Mg", "mean": 2.3, "tensor": [[2.29, 0.04, 0], [-0.04, 2.29, 0], [0, 0, 2.33]]}, {"site": "Ti", "mean": 1.9, "tensor": [[1.96, -0.11, 0], [0.11, 1.96, 0], [0, 0, 1.79]]}, {"site": "Ni", "mean": -3.15, "tensor": [[-3.22, 0, 0], [0, -3.15, 0.36], [0, 0.94, -3.08]]}, {"site": "Bi", "mean": 1.05, "tensor": [[1.1, -0.22, 0], [-0.2, 1.03, 0], [0, 0, 1.02]]}], "infrared_active_frequencies_cm-1": [78, 83, 90, 161, 163, 181, 191, 198, 224, 226, 232, 238, 244, 246], "permittivity_that_each_adds": [0.0, 0.0, 0.06, 0.87, 1.12, 0.15, 0.2, 0.0, 0.67, 0.1, 1.72, 0.13, 0.88, 0.46], "other_optical_frequencies_cm-1": [87, 99, 100, 187, 196, 209, 212, 225, 249], "highest_polar_longitudinal_frequency_cm-1": 258}, "ground_state": {"method": "r²SCAN", "program": "dft", "energy_above_hull_meV_per_atom": 0, "magnetic_order": "none"}, "notes_on_the_results": {"notes": ["The k-mesh may be coarse for the vibrations. It wasn't refined further, since a small error in their forces would change the static permittivity by under 4%.", "The least direct gap is only 0.40 eV in r²SCAN, whose gaps are usually too narrow, and spin–orbit coupling is left out, so the electronic permittivity and the figures that follow from it may be far off.", "Of the 6.35 that the ions add to the mean permittivity, 1.72 comes from the vibration at 232 cm⁻¹ (kinetic energy 43% Mg, 28% Ti and 23% Ni), 1.12 from that at 163 cm⁻¹ (77% Ni and 14% Bi) and 0.88 from that at 244 cm⁻¹ (70% Mg and 25% Ni). The lowest vibration that adds 0.1 or more is at 161 cm⁻¹ (77% Ni and 12% Bi), and adds 0.87. The polar vibrations' mean frequency, weighted by what each adds and taken over inverse squares, is 200 cm⁻¹.", "The lowest optical vibration's kinetic energy is 86% Bi, and the highest one's 84% Mg."]}, "run_times": {"this_property": ["r²SCAN DFPT Γ-point phonons, permittivity and Born charges with their ground state (12 atoms, 200 k-points, further k-points of its own for the field's response): 1.9 min on 16 vCPUs (AMD EPYC)."]}}